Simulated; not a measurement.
{"material": "K₀.₅Na₀.₅Ta₀.₇₅Nb₀.₂₅O₃/Ba₀.₅Pb₀.₅TiO₃ on SrTiO₃(001)", "family": "junctions of perovskite oxides", "design": {"substrate": "SrTiO3", "face": "001", "first": "K0.5Na0.5Ta0.75Nb0.25O3", "second": "Ba0.5Pb0.5TiO3"}, "junction": "K₀.₅Na₀.₅Ta₀.₇₅Nb₀.₂₅O₃/Ba₀.₅Pb₀.₅TiO₃ on SrTiO₃(001)", "structure": "perovskite", "substrate": "SrTiO₃", "face": "(001)", "method": {"program": "dft", "version": "0.2.0 for most permittivities and relaxations of superlattices", "settings": "PAW at 520 eV. Each layer is relaxed in r²SCAN as a strained bulk crystal. Its band edges are those of a dielectric-dependent hybrid, which is PBE0 with its share of exact exchange set once to the inverse of the layer's electronic permittivity in r²SCAN. r²SCAN adds the shifts from a finer k-mesh and from spin–orbit coupling. The potentials at the atoms of an r²SCAN superlattice line up the two layers, whose middles are held while the interfaces relax, and the barriers are the mean of its two interfaces'."}, "check_against_measurements": {"summary": "The barrier for holes was compared with five measured junctions (Schafranek et al., 2011; Treske et al., 2015; Baniecki et al., 2017; Kim et al., 2019; Hoffmann et al., 2026), which are too few for a verdict. Two of the five are photoemission values that their authors think 0.3 and 0.4 eV too small, and two more junctions were left out since laboratories disagree. Its mean error was 0.58 eV in a value, more than the measured values' mean size of 0.34 eV, and 0.43 eV in a change between two junctions, which beats predicting no change (0.73 eV) only through one of the five. Two barriers calculated as 1.1 eV were measured as 0.16 and 0.30 eV, and one calculated as −0.54 eV as 0.15 eV. HSE06, which hadn't been chosen beforehand, did better on the same five, with 0.37 eV in a value and 0.16 eV in a change. The barrier for electrons did worse than predicting no change, with a mean error of 1.2 eV on six junctions, whose values were derived from valence offsets and gaps, or from tunnelling fits that their authors call underestimates (Kim et al., 2017 and 2019; Cho et al., 2021). Alloys and the gaps are unchecked.", "properties": {"barrier for holes": {"bar": "missed, with too few cases, an error in a change of 0.43 eV, against a bar of 0.35 and 0.73 for predicting no change, and an error in a value of 0.58 eV, against a bar of 0.17", "least_change_taken_as_resolved": "0.75 eV"}}, "failed": {"barrier for electrons": "an error in a change of 0.83 eV, against a bar of 0.13 and 0.27 for predicting no change"}}, "warnings": "An alloy is one small ordered cell, the interfaces are undoped, and the atoms don't vibrate. Whether a layer could be grown, or would relax its strain, separate or take another structure, is untested. Each bulk layer keeps a centre of inversion, so a ferroelectric is calculated unpolarised. The superlattice's free planes can polarise. In five junctions with a titanate, barring their moves in the plane changed the r²SCAN line-up by up to 0.05 eV. Relaxed in the DFT code's r²SCAN, eleven alloys' lattice constants lay from 0.1% below to 0.8% above the interpolated ones, so an alloy's strains can be out by that much. Two B cations in equal amounts are in rock-salt order, whose gap may be far from a random alloy's. The layers share an AO plane at one interface and a BO₂ plane at the other, and the barriers are the mean of the two. Those planes leave no charge even where the cations' valences differ, so any electron gas is left out.", "definitions": "The barrier for electrons is the second layer's conduction edge less the first's, and that for holes is the first's valence edge less the second's. Of the four methods, the last is the result, and the only one that the check against measurements speaks of. The substrate only sets the lattice in the plane. Strain is positive under tension, against a lattice that in an alloy is interpolated linearly between calculated ones.", "barriers_from_the_first_layer_into_the_second_eV": {"r²SCAN": {"electrons": -0.011, "holes": -0.738}, "HSE06": {"electrons": 0.13, "holes": -1.013}, "dielectric-dependent hybrid": {"electrons": -0.072, "holes": -1.185}, "that hybrid with spin–orbit coupling": {"electrons": -0.048, "holes": -1.2}}, "calculated_alignment": "between straddling and staggered, as one barrier is under 0.1 eV", "layers": [{"material": "K₀.₅Na₀.₅Ta₀.₇₅Nb₀.₂₅O₃", "is_an_ordered_model_of_an_alloy": true, "strains_along_the_cell_vectors_in_the_plane_percent": [-0.79, -0.79], "principal_strains_in_the_plane_percent": [-0.79, -0.79], "strain_along_the_growth_percent": 1.38, "mean_bonds_A": {"Ta–O": 1.974, "Nb–O": 1.976}, "mean_B_O_B_angles_degrees": {"in the plane": 168.0, "across the plane": 179.9}, "electronic_permittivity_r2scan": 4.96, "share_of_exact_exchange": 0.201, "orbitals_of_the_edges_r2scan": {"valence": {"O 2p": 0.999}, "conduction": {"Ta 5d": 0.432, "Nb 4d": 0.562}}, "gap_eV": {"r²SCAN": 2.505, "HSE06": 3.434, "dielectric-dependent hybrid": 3.758, "that hybrid with spin–orbit coupling": 3.713}, "structure_before_relaxing_A": {"symbols": ["O", "O", "O", "O", "O", "O", "O", "O", "O", "O", "O", "O", "Ta", "Ta", "Ta", "Nb", "K", "Na", "K", "Na"], "cell": [[5.524, 0.0, 0.0], [0.0, 5.524, 0.0], [0.0, 0.0, 7.911571]], "positions": [[1.2429, 1.5191, -0.197798], [4.0049, 1.2429, 0.197798], [1.5191, 4.2811, -0.197798], [4.2811, 4.0049, 0.197798], [0.276188, 0.0, 1.977893], [2.485812, 2.762, 1.977893], [1.5191, 1.2429, 4.153583], [4.2811, 1.5191, 3.757988], [1.2429, 4.0049, 4.153583], [4.0049, 4.2811, 3.757988], [-0.276188, 0.0, 5.933678], [3.038188, 2.762, 5.933678], [0.0, 0.0, 0.0], [2.762, 2.762, 0.0], [0.0, 0.0, 3.955786], [2.762, 2.762, 3.955786], [2.762, 0.0, 1.977893], [0.0, 2.762, 1.977893], [2.762, 0.0, 5.933678], [0.0, 2.762, 5.933678]]}, "structure_after_relaxing_A": {"symbols": ["O", "O", "O", "O", "O", "O", "O", "O", "O", "O", "O", "O", "Ta", "Ta", "Ta", "Nb", "K", "Na", "K", "Na"], "cell": [[5.524, 0.0, 0.0], [0.0, 5.524, 0.0], [6.1e-05, 0.000386, 7.982487]], "positions": [[1.224285, 1.537472, 7.981196], [4.014264, 1.251615, 0.000173], [1.509798, 4.272771, 7.982314], [4.299777, 3.986914, 0.001292], [0.000595, 0.000925, 1.996644], [2.760901, 2.761538, 1.99355], [1.514897, 1.247687, 3.992206], [4.30604, 1.543317, 3.991031], [1.218021, 3.981069, 3.991456], [4.009164, 4.276699, 3.990282], [5.523467, -0.000538, 5.985843], [2.763161, 2.762848, 5.988937], [-0.0, -0.0, -0.0], [2.762, 2.762, -0.0], [3.1e-05, 0.000193, 3.991244], [2.762031, 2.762193, 3.991244], [2.76189, -1.6e-05, 1.997167], [3.1e-05, 2.761714, 2.000427], [2.762171, 0.000402, 5.98532], [3e-05, 2.762672, 5.98206]]}}, {"material": "Ba₀.₅Pb₀.₅TiO₃", "is_an_ordered_model_of_an_alloy": true, "strains_along_the_cell_vectors_in_the_plane_percent": [-1.46, -1.46], "principal_strains_in_the_plane_percent": [-1.46, -1.46], "strain_along_the_growth_percent": 1.21, "mean_bonds_A": {"Ti–O": 1.971}, "mean_B_O_B_angles_degrees": {"in the plane": 179.4, "across the plane": 180.0}, "electronic_permittivity_r2scan": 6.72, "share_of_exact_exchange": 0.149, "orbitals_of_the_edges_r2scan": {"valence": {"O 2p": 0.739, "Pb 6s": 0.26}, "conduction": {"Ti 3d": 0.998}}, "gap_eV": {"r²SCAN": 1.756, "HSE06": 2.552, "dielectric-dependent hybrid": 2.501, "that hybrid with spin–orbit coupling": 2.465}, "structure_before_relaxing_A": {"symbols": ["O", "O", "O", "O", "O", "O", "O", "O", "O", "O", "O", "O", "Ti", "Ti", "Ti", "Ti", "Ba", "Pb", "Ba", "Pb"], "cell": [[5.524, 0.0, 0.0], [0.0, 5.524, 0.0], [0.0, 0.0, 7.999412]], "positions": [[1.2429, 1.5191, -0.199962], [4.0049, 1.2429, 0.199962], [1.5191, 4.2811, -0.199962], [4.2811, 4.0049, 0.199962], [0.276232, 0.0, 1.999853], [2.485768, 2.762, 1.999853], [1.2429, 1.5191, 4.199668], [4.0049, 1.2429, 3.799744], [1.5191, 4.2811, 4.199668], [4.2811, 4.0049, 3.799744], [-0.276232, 0.0, 5.999559], [3.038232, 2.762, 5.999559], [0.0, 0.0, 0.0], [2.762, 2.762, 0.0], [0.0, 0.0, 3.999706], [2.762, 2.762, 3.999706], [2.762, 0.0, 1.999853], [0.0, 2.762, 1.999853], [2.762, 0.0, 5.999559], [0.0, 2.762, 5.999559]]}, "structure_after_relaxing_A": {"symbols": ["O", "O", "O", "O", "O", "O", "O", "O", "O", "O", "O", "O", "Ti", "Ti", "Ti", "Ti", "Ba", "Pb", "Ba", "Pb"], "cell": [[5.524, 0.0, 0.0], [0.0, 5.524, 0.0], [0.0, 0.0, 8.024767]], "positions": [[1.37416, 1.387846, 8.024655], [4.149729, 1.387726, 0.000211], [1.374271, 4.136274, 8.024557], [4.14984, 4.136154, 0.000113], [0.000248, -8.2e-05, 2.006192], [2.761633, 2.762015, 2.006192], [1.37416, 1.387846, 4.012496], [4.149729, 1.387726, 4.012173], [1.374271, 4.136274, 4.012594], [4.14984, 4.136154, 4.012271], [5.523752, 8.2e-05, 6.018575], [2.762367, 2.761985, 6.018575], [-0.0, 0.0, 0.0], [2.762, 2.762, 0.0], [-0.0, 0.0, 4.012384], [2.762, 2.762, 4.012384], [2.762056, -6e-06, 2.006192], [0.000102, 2.761954, 2.006192], [2.761944, 6e-06, 6.018575], [-0.000102, 2.762046, 6.018575]]}}], "superlattice": {"thicknesses_A": {"Ba₀.₅Pb₀.₅TiO₃": 22.1, "K₀.₅Na₀.₅Ta₀.₇₅Nb₀.₂₅O₃": 25.9}, "atoms_held": [1, 3, 6, 8, 11, 14, 17, 20, 23, 26, 29, 31, 34, 36, 39, 42, 45, 48, 51, 53, 56, 59, 63, 66, 70, 73, 76, 79, 82, 85, 89, 92, 95, 98, 102, 105, 108, 111, 115, 118], "structure_before_relaxing_A": {"symbols": ["O", "O", "O", "O", "O", "O", "O", "O", "O", "O", "O", "O", "O", "O", "O", "O", "O", "O", "O", "O", "O", "O", "O", "O", "O", "O", "O", "O", "O", "O", "O", "O", "O", "Ti", "Ti", "Ti", "Ti", "Ti", "Ti", "Ti", "Ti", "Ti", "Ti", "Ti", "Ba", "Ba", "Ba", "Pb", "Pb", "Pb", "Ba", "Ba", "Pb", "Pb", "Pb", "O", "O", "O", "O", "O", "O", "O", "O", "O", "O", "O", "O", "O", "O", "O", "O", "O", "O", "O", "O", "O", "O", "O", "O", "O", "O", "O", "O", "O", "O", "O", "O", "O", "O", "O", "O", "O", "O", "O", "Ta", "Ta", "Ta", "Ta", "Ta", "Ta", "Ta", "Ta", "Ta", "Ta", "Nb", "Nb", "Nb", "K", "K", "K", "Na", "Na", "Na", "K", "K", "K", "K", "Na", "Na", "Na"], "cell": [[5.524, 0.0, 0.0], [0.0, 5.524, 0.0], [0.000198, 0.001254, 48.011192]], "positions": [[1.374358, 1.3891, 48.01108], [1.37416, 1.387846, 8.024655], [1.37416, 1.387846, 16.049422], [4.149729, 1.387726, 8.024978], [4.149729, 1.387726, 16.049745], [1.374469, 4.137528, 48.010982], [1.374271, 4.136274, 8.024557], [1.374271, 4.136274, 16.049324], [4.14984, 4.136154, 8.02488], [4.14984, 4.136154, 16.049647], [0.000248, 5.523918, 2.006192], [0.000248, 5.523918, 10.030959], [0.000248, 5.523918, 18.055726], [2.761633, 2.762015, 2.006192], [2.761633, 2.762015, 10.030959], [2.761633, 2.762015, 18.055726], [1.37416, 1.387846, 4.012496], [1.37416, 1.387846, 12.037263], [1.37416, 1.387846, 20.06203], [4.149729, 1.387726, 4.012173], [4.149729, 1.387726, 12.03694], [4.149729, 1.387726, 20.061707], [1.374271, 4.136274, 4.012594], [1.374271, 4.136274, 12.037361], [1.374271, 4.136274, 20.062128], [4.14984, 4.136154, 4.012271], [4.14984, 4.136154, 12.037038], [4.14984, 4.136154, 20.061805], [5.523752, 5.524082, 6.018575], [5.523752, 5.524082, 14.043342], [2.762367, 2.761985, 6.018575], [2.762367, 2.761985, 14.043342], [2.762367, 2.761985, 22.068109], [0.0, 0.0, -0.0], [5.524, 5.524, 8.024767], [5.524, 5.524, 16.049534], [2.762, 2.762, 8.024767], [2.762, 2.762, 16.049534], [5.524, 5.524, 4.012384], [5.524, 5.524, 12.037151], [5.524, 5.524, 20.061918], [2.762, 2.762, 4.012384], [2.762, 2.762, 12.037151], [2.762, 2.762, 20.061918], [2.762056, 5.523994, 2.006192], [2.762056, 5.523994, 10.030959], [2.762056, 5.523994, 18.055726], [0.000102, 2.761954, 2.006192], [0.000102, 2.761954, 10.030959], [0.000102, 2.761954, 18.055726], [2.761944, 5.524006, 6.018575], [2.761944, 5.524006, 14.043342], [5.523898, 2.762046, 6.018575], [5.523898, 2.762046, 14.043342], [5.523898, 2.762046, 22.068109], [1.224239, 1.537182, 24.06244], [1.2243, 1.537568, 32.044927], [1.224361, 1.537954, 40.027414], [4.014279, 1.251711, 24.063904], [4.01434, 1.252097, 32.046391], [4.014401, 1.252483, 40.028878], [4.014264, 1.251615, 0.000173], [1.509752, 4.272481, 24.063558], [1.509813, 4.272867, 32.046045], [1.509874, 4.273253, 40.028532], [4.299792, 3.98701, 24.065023], [4.299853, 3.987396, 32.04751], [4.299914, 3.987782, 40.029997], [4.299777, 3.986914, 0.001292], [0.00061, 0.001021, 26.060375], [0.000671, 0.001407, 34.042862], [0.000732, 0.001793, 42.025349], [2.760916, 2.761634, 26.057281], [2.760977, 2.76202, 34.039768], [2.761038, 2.762406, 42.022255], [1.514912, 1.247783, 28.055937], [1.514973, 1.248169, 36.038424], [1.515034, 1.248555, 44.020911], [4.306055, 1.543413, 28.054762], [4.306116, 1.543799, 36.037249], [4.306177, 1.544185, 44.019736], [1.218036, 3.981165, 28.055187], [1.218097, 3.981551, 36.037674], [1.218158, 3.981937, 44.020161], [4.009179, 4.276795, 28.054013], [4.00924, 4.277181, 36.0365], [4.009301, 4.277567, 44.018987], [5.523421, 5.523172, 22.067087], [5.523482, 5.523558, 30.049574], [5.523543, 5.523944, 38.032061], [5.523604, 5.52433, 46.014548], [2.763176, 2.762944, 30.052668], [2.763237, 2.76333, 38.035155], [2.763298, 2.763716, 46.017642], [5.524015, 5.524096, 24.063731], [5.524076, 5.524482, 32.046218], [5.524137, 5.524868, 40.028705], [2.762015, 2.762096, 24.063731], [2.762076, 2.762482, 32.046218], [2.762137, 2.762868, 40.028705], [2.762, 2.762, -0.0], [5.524046, 5.524289, 28.054975], [5.524107, 5.524675, 36.037462], [5.524168, 5.525061, 44.019949], [2.762046, 2.762289, 28.054975], [2.762107, 2.762675, 36.037462], [2.762168, 2.763061, 44.019949], [2.761905, 5.52408, 26.060898], [2.761966, 5.524466, 34.043385], [2.762027, 5.524852, 42.025872], [5.524046, 2.76181, 26.064158], [5.524107, 2.762196, 34.046645], [5.524168, 2.762582, 42.029132], [2.762125, 5.524112, 22.066564], [2.762186, 5.524498, 30.049051], [2.762247, 5.524884, 38.031538], [2.762308, 0.00127, 46.014025], [5.524045, 2.762768, 30.045791], [5.524106, 2.763154, 38.028278], [5.524167, 2.76354, 46.010765]]}, "structure_after_relaxing_A": {"symbols": ["O", "O", "O", "O", "O", "O", "O", "O", "O", "O", "O", "O", "O", "O", "O", "O", "O", "O", "O", "O", "O", "O", "O", "O", "O", "O", "O", "O", "O", "O", "O", "O", "O", "Ti", "Ti", "Ti", "Ti", "Ti", "Ti", "Ti", "Ti", "Ti", "Ti", "Ti", "Ba", "Ba", "Ba", "Pb", "Pb", "Pb", "Ba", "Ba", "Pb", "Pb", "Pb", "O", "O", "O", "O", "O", "O", "O", "O", "O", "O", "O", "O", "O", "O", "O", "O", "O", "O", "O", "O", "O", "O", "O", "O", "O", "O", "O", "O", "O", "O", "O", "O", "O", "O", "O", "O", "O", "O", "O", "Ta", "Ta", "Ta", "Ta", "Ta", "Ta", "Ta", "Ta", "Ta", "Ta", "Nb", "Nb", "Nb", "K", "K", "K", "Na", "Na", "Na", "K", "K", "K", "K", "Na", "Na", "Na"], "cell": [[5.524, 0.0, 0.0], [0.0, 5.524, 0.0], [0.000198, 0.001254, 48.011192]], "positions": [[1.367264, 1.358645, 48.018583], [1.37416, 1.387846, 8.024655], [1.385244, 1.343743, 16.050013], [4.149729, 1.387726, 8.024978], [4.146947, 1.346647, 16.050395], [1.360533, 4.130273, 48.015815], [1.374271, 4.136274, 8.024557], [1.373567, 4.094989, 16.048416], [4.14984, 4.136154, 8.02488], [4.154517, 4.096613, 16.048345], [-9.4e-05, 5.438012, 2.048487], [0.000248, 5.523918, 10.030959], [0.002601, 5.436333, 18.05873], [2.762652, 2.763385, 1.991907], [2.761633, 2.762015, 10.030959], [2.765181, 2.761292, 18.058153], [1.388042, 1.344641, 4.020887], [1.37416, 1.387846, 12.037263], [1.378038, 1.344179, 20.064885], [4.136792, 1.345285, 4.02105], [4.149729, 1.387726, 12.03694], [4.163466, 1.35614, 20.057354], [1.373429, 4.083626, 4.018782], [1.374271, 4.136274, 12.037361], [1.353812, 4.064234, 20.054678], [4.151004, 4.083322, 4.018565], [4.14984, 4.136154, 12.037038], [4.164973, 4.07453, 20.057581], [5.523839, 5.452001, 6.036046], [5.523752, 5.524082, 14.043342], [2.762508, 2.767276, 6.022698], [2.762367, 2.761985, 14.043342], [2.772587, 2.763861, 22.078258], [-0.0013, 0.054886, -0.119107], [5.524, 5.524, 8.024767], [5.522991, 5.600314, 16.042973], [2.762, 2.762, 8.024767], [2.759545, 2.813433, 16.048566], [5.524198, 5.620449, 3.977204], [5.524, 5.524, 12.037151], [5.525342, 5.630282, 20.065607], [2.761432, 2.8154, 4.047105], [2.762, 2.762, 12.037151], [2.760608, 2.822416, 20.053529], [2.762191, 5.55116, 2.011475], [2.762056, 5.523994, 10.030959], [2.764457, 5.556446, 18.073001], [-0.002924, 2.93243, 2.051672], [0.000102, 2.761954, 10.030959], [-0.000611, 2.922924, 18.032112], [2.762014, 5.545941, 6.025773], [2.761944, 5.524006, 14.043342], [5.523111, 2.878453, 6.034632], [5.523898, 2.762046, 14.043342], [5.518114, 2.878149, 21.854674], [1.248088, 1.506455, 24.096775], [1.2243, 1.537568, 32.044927], [1.225344, 1.539345, 40.025834], [4.017032, 1.239524, 24.061856], [4.01434, 1.252097, 32.046391], [4.014277, 1.254456, 40.025858], [4.146349, 1.346408, 0.005334], [1.503311, 4.25084, 24.071151], [1.509813, 4.272867, 32.046045], [1.510438, 4.272717, 40.02484], [4.303797, 3.976787, 24.117268], [4.299853, 3.987396, 32.04751], [4.299287, 3.987555, 40.025994], [4.177034, 4.116082, 0.007301], [0.001859, -0.004033, 26.069264], [0.000671, 0.001407, 34.042862], [0.000416, -0.00047, 42.018267], [2.760042, 2.752678, 26.066512], [2.760977, 2.76202, 34.039768], [2.762701, 2.765316, 42.013191], [1.515153, 1.245697, 28.064501], [1.514973, 1.248169, 36.038424], [1.521901, 1.245741, 44.008547], [4.308253, 1.542605, 28.0624], [4.306116, 1.543799, 36.037249], [4.308434, 1.549291, 44.005938], [1.218663, 3.979946, 28.060988], [1.218097, 3.981551, 36.037674], [1.217181, 3.981244, 44.010071], [4.010129, 4.275138, 28.059417], [4.00924, 4.277181, 36.0365], [4.007557, 4.280557, 44.013457], [5.521264, 5.45184, 22.076875], [5.523003, 5.521474, 30.05463], [5.523543, 5.523944, 38.032061], [5.523939, 5.520404, 46.00215], [2.763665, 2.76239, 30.057676], [2.763237, 2.76333, 38.035155], [2.764111, 2.758842, 45.998003], [5.52308, 5.541064, 24.072797], [5.524076, 5.524482, 32.046218], [5.524383, 5.525163, 40.030354], [2.766559, 2.771771, 24.060362], [2.762076, 2.762482, 32.046218], [2.762306, 2.763245, 40.010914], [2.760359, 2.786447, -0.063705], [5.524922, 5.521279, 28.060871], [5.524107, 5.524675, 36.037462], [5.522633, 5.536235, 44.022055], [2.763765, 2.757751, 28.053635], [2.762107, 2.762675, 36.037462], [2.758585, 2.770676, 43.982448], [2.761264, 5.522483, 26.066941], [2.761966, 5.524466, 34.043385], [2.762454, 5.526956, 42.018008], [5.530889, 2.785381, 26.091423], [5.524107, 2.762196, 34.046645], [5.521263, 2.770922, 42.022755], [2.759766, 5.540726, 21.990982], [2.76303, 5.522437, 30.051039], [2.762247, 5.524884, 38.031538], [2.760534, 0.007475, 46.031341], [5.521454, 2.763491, 30.048388], [5.524106, 2.763154, 38.028278], [5.513541, 2.824695, 46.040402]]}}, "run_times": ["r²SCAN relaxation of a strained layer in the DFT code, 4 runs (20 atoms): 26 to 119 s each on 16 vCPUs (AMD EPYC, Intel Xeon).", "r²SCAN bands and permittivity of a strained layer in the DFT code, 2 runs (20 atoms): 89 to 124 s each on 16 vCPUs (AMD EPYC, Intel Xeon).", "r²SCAN, HSE06, dielectric-dependent hybrid and spin–orbit levels of a strained layer in the DFT code, 2 runs (20 atoms): 130 to 136 s each on 16 vCPUs (AMD EPYC).", "r²SCAN relaxation of the superlattice (120 atoms): 573 s on 16 vCPUs (Intel Xeon)."]}